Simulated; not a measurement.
{"formula": "Y2PdAl", "space_group": "Fm-3m", "property": "relaxed structure and formation energy", "method": {"name": "r²SCAN", "program": "dft", "known_error": "On alloys and other crystals with few anions or none in our tests, it missed measured formation enthalpies by 0.05 eV per atom and volumes by 1.5% on average. Its competing phases and elements may have used any of our builds. Put on one zero, their energies agreed within 0.13 meV per atom in nine of ten, but about one magnetic run in fifty ended in another state."}, "notes": ["A learned potential took the relaxation's first steps, and DFT finished it. No distortion of lower symmetry was looked for, except any that an order of spins or orbitals brings, so the crystal may be unstable against one.", "The hull is built from a list of measured and predicted phases of these elements, in the same method. Most of those were relaxed by a learned potential and then loosely by DFT, which in a few left the potential's cell as it was.", "In our tests the cohesive energies of 22 transition metals missed by 0.4 eV per atom on average, and a compound carries its elements' errors in proportion.", "The states at the Fermi level are averaged over about 0.1 eV.", "The formation energy is relative to hcp Y (ferromagnetic in r²SCAN, unlike the real metal; the moments lower that metal by about 40 meV per Y atom), fcc Pd (ferromagnetic in r²SCAN, unlike the real metal; the moments lower that metal by about 10 meV per Pd atom) and fcc Al."], "values": {"formation_energy_eV_per_atom": -0.607, "energy_above_hull_meV_per_atom": 98, "cohesive_energy_eV_per_atom": 4.59, "band_gap_eV": 0.0, "states_at_fermi_level_per_eV_per_atom": 0.72, "unenhanced_sommerfeld_coefficient_mJ_per_K2_per_mol_of_atoms": 1.7, "density_g_per_cm3": 5.65, "volume_Å3_per_atom": 22.85, "magnetic_order": "none", "dimensions_of_bonding": 3, "is_polar": false, "nearest_neighbours_Å": {"Y–Al": 3.1, "Y–Pd": 3.1}, "neighbours": {"Y": "4 Al at 3.10 Å, 4 Pd at 3.10 Å and 6 Y at 3.58 Å", "Pd": "8 Y at 3.10 Å [cube]", "Al": "8 Y at 3.10 Å [cube]"}, "shortest_distances_of_other_pairs_Å": {"Pd–Al": 3.58}, "lowest_mixture_of_other_formulas": [{"formula": "Y4PdAl", "space_group": "F-43m", "share_of_atoms": 0.5, "formation_energy_eV_per_atom": -0.494, "structure_is_by_analogy": true}, {"formula": "YPdAl", "space_group": "Pnma", "share_of_atoms": 0.5, "formation_energy_eV_per_atom": -0.916, "structure_is_from": "the Materials Project"}], "energy_above_that_mixture_meV_per_atom": 98}, "structure": {"cell": {"a": 7.151}, "sites": [["Y", "8c", 0.25, 0.25, 0.25], ["Pd", "4a", 0, 0, 0], ["Al", "4b", 0.5, 0.5, 0.5]], "relaxed_in": "r²SCAN", "before_relaxation": {"source": "a calculated one from the Alexandria database", "space_group": "Fm-3m", "cell": {"a": 7.169}, "sites": [["Y", "8c", 0.25, 0.25, 0.25], ["Pd", "4a", 0, 0, 0], ["Al", "4b", 0.5, 0.5, 0.5]]}}, "notes_on_the_results": {"notes": ["Another structure of this formula, one from Alexandria in space group P4/mmm, lies 53 meV per atom below the crystal. That structure has a formation energy of −0.660 eV per atom and 22.5 Å³ per atom, and is listed with 4 atoms in its primitive cell. On its own mesh of k-points, that structure's gap is zero in r²SCAN.", "No lower state came from starting with parallel or opposed spins."]}, "run_times": {"relaxation_and_ground_state": ["The learned potential PET-MAD, first guess at the structure, which DFT may not use (4 atoms): 9 s on 4 vCPUs (AMD EPYC).", "r²SCAN single point, 14 runs: from 5 s (4 atoms, 7×7×7 k-mesh, light settings) to 20 s (8 atoms, 216 k-points, spin-polarised, light settings) on 4 vCPUs (Intel Xeon), summing to 2.3 min.", "r²SCAN relaxation, 2 runs (4 atoms, 4 steps): 8 s (432 k-points) and 17 s (13×13×13 k-mesh) on 4 vCPUs (Intel Xeon).", "r²SCAN single point with band energies (4 atoms, 8×8×8 k-mesh, bands at 96 k-points): 7 s on 4 vCPUs (Intel Xeon).", "Together these used 12 vCPU-minutes."]}}